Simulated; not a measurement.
{"formula": "SnGe3S4", "space_group": "Pm", "property": "refractive index and optical absorption", "method": {"name": "r²SCAN+rVV10 by independent particles, moved to HSE06's gap, without excitons, local fields, phonons or spin–orbit coupling", "program": "dft", "known_error": "In our tests on 54 crystals with direct gaps over 1.2 eV, it missed the refractive index measured below the gap by 3% on average, while Abbe numbers were about a quarter too high, and absorption near the edge was often only half the measured."}, "notes": ["Local fields would lower the index and the absorption most for light polarised perpendicular to its layers. In our tests on four layered semiconductors, that index less the one within the layers was 0.2 to 0.6 too high, so a large birefringence may be half the real one, and a small one many times too small or of the wrong sign.", "The onsets share the error of HSE06's gap. In our tests on 150 semiconductors to which it gave 1 to 4 eV, HSE06 missed the measured gap by 0.3 eV on average, and was up to about 1 eV too narrow in ionic ones.", "The remaining notes are on the crystal's structure and ground state.", "The gap in r²SCAN+rVV10 is typically 20 to 30% too narrow, by our tests."], "caution": "Some of these results are doubtful; see the notes after them.", "values": {"refractive_index_at_long_wavelengths": 3.3, "electronic_permittivity": 10.9, "refractive_index_at_589_nm": 4.05, "refractive_index_at_589_nm_by_polarisation": {"at 20° from a": 3.95, "along b": 4.01, "at 20° from c": 4.18}, "birefringence_at_long_wavelengths": 0.114, "birefringence_at_589_nm": 0.229, "abbe_number": null, "onset_of_direct_absorption_at_1_per_μm_eV": 2.01, "onset_above_band_gap_eV": 0.5, "onset_of_direct_absorption_at_10_per_μm_eV": 2.42, "direct_absorption_at_589_nm_per_μm": 2.5, "efficiency_of_an_ideal_solar_cell_0.5_μm_thick_by_direct_absorption_percent": 17.2}, "structure": {"cell": {"a": 4.435, "b": 3.693, "c": 10.702, "beta": 90.09}, "sites": [["Sn", "1a", 0, 0, 0], ["Ge", "1a", 0.2444, 0, 0.5053], ["Ge", "1b", 0.5161, 0.5, 0.2643], ["Ge", "1b", 0.7485, 0.5, 0.7528], ["S", "1a", 0.3933, 0, 0.7275], ["S", "1a", 0.8722, 0, 0.2419], ["S", "1b", 0.4016, 0.5, 0.0423], ["S", "1b", 0.8897, 0.5, 0.5353]], "relaxed_in": "r²SCAN+rVV10", "starting_structure": "a calculated one from the Open Quantum Materials Database"}, "ground_state": {"method": "r²SCAN+rVV10", "program": "dft", "energy_above_hull_meV_per_atom": 27, "magnetic_order": "none"}, "notes_on_the_results": {"notes": ["Every transition is moved up by 0.39 eV, which makes the least direct gap 1.78 eV, as in HSE06. The band gap in HSE06 is 1.51 eV, and without phonons nothing is absorbed between the two.", "The transition across r²SCAN+rVV10's least direct gap, at Γ, is weak: its Kane energy 2|p|²/m is 0.21 eV, as a mean over polarisations. The first transition at that point whose mean Kane energy is 1 eV or more lies 0.85 eV higher.", "Some polarisation reaches 1 per μm at 1.90 eV, and at 2.20 eV all of them do, a spread of 0.30 eV. The first polarisation lies at 40° from c and the last along b, 90° apart.", "Up to 9 eV, the mean ε₂, smoothed, has a peak of 17 at 4.7 eV.", "Light of 589 nm lies above the direct gap, so the index there is the real part of a complex one, which we haven't tested and which can change fast with the wavelength. The mean index rises by 0.6942 from 656 to 486 nm, for an Abbe number of 4.4, which doesn't count, since the crystal absorbs at or near those wavelengths.", "Sunlight (AM1.5G) offers 28.7 mA/cm² above the band gap of 1.51 eV, of which a film 500 nm thick on a mirror, with no reflection at its front, absorbs 15.6 by direct transitions. With only the radiative loss of a perfect absorber with that gap, a film's efficiency would be 17.2%."]}, "run_times": {"this_property": ["HSE06 single point with band energies (8 atoms, 96 k-points, bands at 9 k-points): 39 s on 16 vCPUs (AMD EPYC).", "r²SCAN+rVV10 single point with independent-particle optics, 2 runs (8 atoms, 100 k-points): 29 s (1 k-point for the optics, 13 empty bands) and 4.9 min (34 empty bands) on 4 vCPUs (AMD EPYC).", "Together these used 32 vCPU-minutes."]}}